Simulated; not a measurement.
{"formula": "Y5RuIn4", "space_group": "P4/mmm", "property": "Bader charges", "method": {"name": "r²SCAN, with Bader's analysis of the density", "program": "our DFT code", "known_error": "In our tests on over 100 crystals, our DFT code's and VASP's mean charges of an element differed by 0.01 e in the median, and by about 0.3 e at most, in perchlorates, where our DFT code's match a calculation with all the electrons."}, "notes": ["Sites are numbered by element in the order of the structure's list, and are given only where an element's atoms differ by 0.05 e or more.", "A Bader charge is not an oxidation state: in a salt it's usually smaller, and in an alloy it also counts how the atoms share the space.", "Our own script averages the atoms' charges, and gives any maximum of the density on a bond between two like atoms of a non-metal or metalloid to those atoms.", "Electrons between the atoms, as in an electride, count as an atom's unless the density has a maximum there."], "caution": "The crystal's structure or ground state is in some doubt; see the notes after the results.", "values": {"mean_charges_e": {"Y": 1.42, "Ru": -1.92, "In": -1.3}, "charges_of_unlike_sites_e": {"Y1": 1.37, "Y2": 1.36, "Y3": 1.51, "In1": -1.36, "In2": -1.23}, "mean_basin_volumes_Å3": {"Y": 17.6, "Ru": 28.3, "In": 33.6}}, "structure": {"cell": {"a": 3.501, "c": 20.464}, "sites": [["Y", "1a", 0, 0, 0], ["Y", "2g", 0, 0, 0.21], ["Y", "2g", 0, 0, 0.4205], ["Ru", "1d", 0.5, 0.5, 0.5], ["In", "2h", 0.5, 0.5, 0.1048], ["In", "2h", 0.5, 0.5, 0.3131]], "relaxed_in": "r²SCAN", "starting_structure": "a calculated one from the Alexandria database"}, "ground_state": {"method": "r²SCAN", "program": "our DFT code", "energy_above_hull_meV_per_atom": 19, "magnetic_order": "antiferromagnetic"}, "notes_on_the_results": {"notes": ["The remaining notes are on the crystal's structure and ground state.", "DFT often gives a metal weak moments that the real one lacks, so this one's may not be real."]}, "run_times": {"this_property": ["Our DFT code, r²SCAN single point with Bader charges (20 atoms, 196 k-points, spin-polarised): 83 s on 16 vCPUs (AMD EPYC)."]}}